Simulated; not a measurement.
{"formula": "Hf2Ni9Cu", "space_group": "P4/mmm", "property": "relaxed structure and formation energy", "method": {"name": "r²SCAN", "program": "dft", "known_error": "On magnetic metals in our tests, it missed measured formation enthalpies by 0.08 eV per atom and volumes by 2% on average. Its competing phases and elements may have used any of our builds. Put on one zero, their energies agreed within 0.13 meV per atom in nine of ten, but about one magnetic run in fifty ended in another state."}, "notes": ["A learned potential took the relaxation's first steps, and DFT finished it. No distortion of lower symmetry was looked for, except any that an order of spins or orbitals brings, so the crystal may be unstable against one.", "The values with spin–orbit coupling rest on a further run, with no atom moved and the spins started along c. All the others leave it out.", "The hull is built from a list of measured and predicted phases of these elements, in the same method. Most of those were relaxed by a learned potential and then loosely by DFT, which in a few left the potential's cell as it was.", "In our tests the cohesive energies of 22 transition metals missed by 0.4 eV per atom on average, and a compound carries its elements' errors in proportion.", "The states at the Fermi level are averaged over about 0.1 eV.", "A label such as Ni1 counts that element's sites, in the structure's order.", "The formation energy is relative to hcp Hf, ferromagnetic fcc Ni and fcc Cu.", "Our list of phases has no other structure of this formula, so none was compared.", "r²SCAN can give a metal moments that are too large, or that the real one lacks, and can choose the wrong order."], "values": {"formation_energy_eV_per_atom": -0.281, "energy_above_hull_meV_per_atom": 58, "cohesive_energy_eV_per_atom": 5.16, "band_gap_eV": 0.0, "states_at_fermi_level_per_eV_per_atom": 0.54, "unenhanced_sommerfeld_coefficient_mJ_per_K2_per_mol_of_atoms": 1.28, "density_g_per_cm3": 10.95, "volume_Å3_per_atom": 11.98, "magnetic_order": "ferromagnetic", "kind_of_order_is_decided_in_this_method": true, "net_moment_μB_per_formula_unit": 1.84, "formation_energy_with_spin_orbit_eV_per_atom": -0.285, "band_gap_with_spin_orbit_eV": 0.0, "states_at_fermi_level_with_spin_orbit_per_eV_per_atom": 0.56, "dimensions_of_bonding": 3, "is_polar": false, "nearest_neighbours_Å": {"Ni–Cu": 2.47, "Ni–Ni": 2.47, "Hf–Ni": 2.59}, "neighbours": {"Hf": "12 Ni (8 at 2.59 and 4 at 2.63 Å) [cuboctahedron]", "Ni1": "8 Ni at 2.47 Å and 4 Cu at 2.59 Å [cuboctahedron]", "Ni2": "8 Ni at 2.59 Å and 4 Hf at 2.63 Å [cuboctahedron]", "Ni3": "4 Hf at 2.59 Å and 8 Ni (4 at 2.59 and 4 at 2.62 Å) [cuboctahedron]", "Ni4": "8 Ni (2 at 2.47, 4 at 2.59 and 2 at 2.62 Å), 2 Cu at 2.47 Å and 2 Hf at 2.59 Å [cuboctahedron]", "Cu": "12 Ni (8 at 2.47 and 4 at 2.59 Å) [cuboctahedron]"}, "shortest_distances_of_other_pairs_Å": {"Hf–Cu": 3.49, "Hf–Hf": 3.66, "Cu–Cu": 3.66}, "lowest_mixture_of_other_formulas": [{"formula": "HfNi4Cu", "space_group": "F-43m", "share_of_atoms": 0.5, "formation_energy_eV_per_atom": -0.346, "structure_is_from": "OQMD"}, {"formula": "HfNi3", "space_group": "R-3m", "share_of_atoms": 0.333, "formation_energy_eV_per_atom": -0.498, "structure_is_from": "the Materials Project"}, {"formula": "Ni", "share_of_atoms": 0.167}], "energy_above_that_mixture_meV_per_atom": 58}, "structure": {"cell": {"a": 3.659, "c": 10.744}, "sites": [["Hf", "2g", 0, 0, 0.3247], ["Ni", "1c", 0.5, 0.5, 0], ["Ni", "2e", 0, 0.5, 0.5], ["Ni", "2h", 0.5, 0.5, 0.329], ["Ni", "4i", 0, 0.5, 0.1538], ["Cu", "1a", 0, 0, 0]], "relaxed_in": "r²SCAN", "before_relaxation": {"source": "a calculated one from the Alexandria database", "space_group": "P4/mmm", "cell": {"a": 3.691, "c": 10.877}, "sites": [["Hf", "2g", 0, 0, 0.3251], ["Ni", "1c", 0.5, 0.5, 0], ["Ni", "2e", 0, 0.5, 0.5], ["Ni", "2h", 0.5, 0.5, 0.3296], ["Ni", "4i", 0, 0.5, 0.1555], ["Cu", "1a", 0, 0, 0]]}}, "run_times": {"relaxation_and_ground_state": ["The learned potential PET-OMat, first guess at the structure, which DFT may not use (12 atoms): 14 s on 4 vCPUs (AMD EPYC).", "r²SCAN single point, 8 runs (12 atoms): from 25 s (100 k-points, spin-polarised) to 92 s (324 k-points, spin-polarised, light settings) on 4 vCPUs (Intel Xeon), summing to 7.2 min.", "r²SCAN single point, 9 runs (spin-polarised): from 10 s (12 atoms, 324 k-points, light settings) to 65 s (24 atoms, 392 k-points) on 16 vCPUs, summing to 5.7 min.", "r²SCAN relaxation (12 atoms, 256 k-points, spin-polarised, 5 steps): 43 s on 16 vCPUs (Intel Xeon).", "r²SCAN single point, 6 runs (24 atoms, spin-polarised, light settings): from 95 s (192 k-points) to 11 min (200 k-points) on 16 vCPUs, summing to 26 min.", "r²SCAN single point with band energies (12 atoms, 784 k-points, bands at 156 k-points, spin-polarised): 33 s on 16 vCPUs (AMD EPYC).", "r²SCAN single point with density of states (12 atoms, 128 k-points, 1,024-point k-mesh for the density of states, spin-polarised): 23 s on 16 vCPUs (Intel Xeon).", "r²SCAN+SOC single point with density of states (12 atoms, 128 k-points, 1,024-point k-mesh for the density of states): 36 s on 16 vCPUs (AMD EPYC).", "Together these used 9.6 vCPU-hours."]}}